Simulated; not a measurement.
{"formula": "InGa2As3", "space_group": "Cc", "property": "point defect", "of": {"defect": "Mg on In's site"}, "method": {"name": "HSE06 supercell at one k-point, with the atoms held where r²SCAN+rVV10 left them after a search in PBEsol, and corrected for its size", "program": "VASP 6.6.1, with our DFT code for the band gap and the permittivities, and pydefect 0.10.1 for the correction", "known_error": "Only two deep acceptors' levels were checked, which were 0.06 and 0.13 eV deeper than measured."}, "notes": ["Charges from +1 to −1 were calculated, in a supercell of 48 atoms whose images lie 10.8 Å apart. There, at one mean-value k-point, away from Γ, VASP relaxed seven defect structures with PBEsol, and then, with r²SCAN+rVV10, the best at each charge that the defect held. A relaxation stops, often at its first step in the second functional, once it is predicted to gain under 4 meV more in the first or 8 meV in the second, and that gain is counted. One that runs out of steps may have up to 50 meV left. The size correction (after Kumagai and Oba) uses a static permittivity of 14.3 to 14.4 by axis.", "Only the nearest neighbours are listed, so longer bonds may be left out.", "A shallow level's depth isn't the hybrid's own, since the model takes its mass and permittivity from the study in r²SCAN."], "caution": "Some of these results are doubtful; see the notes after them.", "structure": {"cell": {"a": 7.085, "b": 12.295, "c": 7.073, "beta": 109.27}, "sites": [["In", "4a", 0, 0.086, 0], ["Ga", "4a", 0.0003, 0.417, -0.0001], ["Ga", "4a", 0.4992, 0.246, -0.0006], ["As", "4a", 0.364, 0.4071, 0.1102], ["As", "4a", 0.3675, 0.2399, 0.6302], ["As", "4a", 0.3918, 0.0817, 0.1321]], "relaxed_in": "r²SCAN+rVV10", "starting_structure": "a calculated one from the Alexandria database"}, "values": {"host_band_gap_eV": 1.01, "stable_charges": [0, -1], "transition_levels": [{"charges": "0/-1", "above_valence_band_eV": 0.02, "below_conduction_band_eV": 0.99, "kind": "shallow acceptor"}]}, "ground_state": {"method": "r²SCAN+rVV10", "program": "our DFT code", "energy_above_hull_meV_per_atom": 11, "magnetic_order": "none"}, "notes_on_the_results": {"notes": ["VASP then ran HSE06 on two of the defect's structures and on the perfect cell, with the atoms held. Those are the states that were stable in r²SCAN or might become so, and the hybrid hasn't tested any other charge. The valence-band top is the perfect cell's highest level, moved by r²SCAN's step from its k-point to the true top, and the gap of 1.0 eV is HSE06's by our DFT code.", "As the Fermi level rises through the gap, the defect's charge goes from 0 to −1. (0/−1) is shallow: no deeper state of its hole was found, and a hydrogen-like model with a calculated band mass of 0.29 free-electron masses binds it by roughly 0.019 eV. No positive state was found to be stable in the gap.", "Counting from the valence-band top, the study from r²SCAN+rVV10's energies, in the same gap, has (0/−1) shallow, about 0.019 eV from the valence-band top by a hydrogen-like model.", "At a charge of −1, it has 4 As at 2.55 Å, where In had 4 As at 2.62 Å.", "In HSE06 some of the charge is in a band at a charge of 0, so that state is left out.", "These further numbers aren't settled. A state at a charge of 0 isn't counted, since some of the charge is in a band. If it is counted, then by HSE06's own states, at 0 and −1, (0/−1) lies 0.17 eV above the valence-band top. The energy of so spread a hole depends on the cell. At its one k-point, the perfect crystal's highest filled level lies 0.11 eV below the valence-band top, and the hole gains up to 0.11 eV by exchange with itself.", "The remaining notes are on the crystal's structure and ground state.", "At its size, the gap in r²SCAN+rVV10 is typically 20 to 40% too narrow, by our tests, and can be under half the real one."]}, "run_times": {"this_property": ["Our DFT code, r²SCAN single point, 2 runs (12 atoms): 11 s (36 k-points) and 29 s (135 k-points) on 4 vCPUs (AMD EPYC).", "Our DFT code, r²SCAN single point with band energies (12 atoms, 100 k-points, bands at 150 k-points): 32 s on 16 vCPUs (AMD EPYC).", "Our DFT code, r²SCAN single point with band energies, 2 runs (12 atoms): 19 s (4×4×4 k-mesh, bands at 4 k-points) and 25 s (100 k-points, bands at 5 k-points) on 4 vCPUs (AMD EPYC).", "Our DFT code, HSE06 single point with band energies (12 atoms, 4×4×4 k-mesh, bands at 2 k-points): 3.1 min on 16 vCPUs (AMD EPYC).", "Our DFT code, r²SCAN DFPT Γ-point phonons, permittivity and Born charges with their ground state (12 atoms, 135 k-points, further k-points of its own for the field's response): 3.8 min on 16 vCPUs (AMD EPYC).", "pydefect, finite-size charge corrections, 7 runs: 2 to 3 s each on 4 vCPUs (AMD EPYC), summing to 17 s.", "Its runs, timed or not, include those on the perfect crystal, and the semilocal search for the defect's structures."]}}